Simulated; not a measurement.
{"formula": "CuRe2(NH3)4O8", "space_group": "P-1", "property": "effective masses", "method": {"name": "r²SCAN+rVV10 without spin–orbit coupling or phonons, as the bare bands' conductivity masses, averaged over each edge's carriers at 300 K", "program": "The DFT code and BoltzTraP2 26.3.1"}, "notes": ["A carrier's mass is the harmonic mean over directions.", "The distance to the next band is the least at one k-point, among the states within 0.1 eV of the edge.", "A density-of-states mass is that of one band with both spins which would hold as many carriers.", "The moments are held in their order, which a real crystal may have lost at 300 K. Another order, even of nearly the same energy, can halve or double a heavy mass.", "Values are capped at 50 mₑ. A heavier mass is only rough, and the interpolation's noise can make it far too light.", "Coordinates of k are in the reciprocal axes of the conventional cell.", "The remaining notes are on the crystal's structure and ground state.", "r²SCAN binds monovalent Cu in oxides too weakly against divalent Cu and the metal, by about 0.1 eV for each Cu atom in our test against measurement. So it makes Cu₂O unstable against CuO and Cu, though the real one is stable.", "Without a U, the gap in r²SCAN+rVV10 of a compound with moments on an open d shell can be several times too narrow.", "r²SCAN+rVV10 can choose the wrong magnetic order, or give one to a crystal that really has none."], "caution": "Some of these results are doubtful; see the notes after them.", "values": {"electron_mass_mₑ": 5.1, "electron_masses_by_direction_mₑ": {"at 2° from [01−1]": 2.1, "at 11° from [111]": 10, "at 19° from [1−10]": "over 50"}, "electron_density_of_states_mass_mₑ": 5.7, "effective_density_of_conduction_states_at_300_K_per_cm3": 3.4e+20, "conduction_bottom_at": "near k = (0.32, 0.36, 0.34)", "distance_to_the_next_conduction_band_of_its_spin_eV": 0.57, "distance_to_the_conduction_bottom_of_the_other_spin_eV": 0.66, "hole_mass_mₑ": 8.2, "hole_masses_by_direction_mₑ": {"along [01−1]": 2.8, "at 8° from [111]": "over 50", "at 16° from the normal to the bc plane": "over 50"}, "hole_density_of_states_mass_mₑ": 11, "effective_density_of_valence_states_at_300_K_per_cm3": 9.6e+20, "valence_top_at": "zone-boundary point k = (0, 0, 0.5)", "distance_to_the_next_valence_band_of_its_spin_eV": 1.1, "distance_to_the_valence_top_of_the_other_spin_eV": 0.59}, "structure": {"cell": {"a": 6.448, "b": 6.682, "c": 7.31, "alpha": 67.28, "beta": 80.05, "gamma": 70.64}, "sites": [["Cu", "1a", 0, 0, 0], ["Re", "2i", 0.4091, 0.6477, 0.7178], ["O", "2i", 0.226, 0.8436, 0.542], ["O", "2i", 0.3077, 0.6905, 0.9398], ["O", "2i", 0.3338, 0.3109, 0.3481], ["O", "2i", 0.4185, 0.3774, 0.7353], ["N", "2i", 0.0295, 0.2274, 0.7254], ["N", "2i", 0.2254, 0.0745, 0.1031], ["H", "2i", 0.0022, 0.179, 0.6177], ["H", "2i", 0.0875, 0.6222, 0.2847], ["H", "2i", 0.1699, 0.1336, 0.2172], ["H", "2i", 0.1774, 0.2607, 0.6892], ["H", "2i", 0.2957, 0.1876, 0.9958], ["H", "2i", 0.3469, 0.9269, 0.1599]], "relaxed_in": "r²SCAN+rVV10", "starting_structure": "a calculated one from the Open Quantum Materials Database"}, "ground_state": {"method": "r²SCAN+rVV10", "program": "dft", "energy_above_hull_meV_per_atom": 11, "magnetic_order": "ferromagnetic", "kind_of_order_is_decided_in_this_method": false}, "notes_on_the_results": {"notes": ["Electrons, whose edge lies at a point near k = (0.32, 0.36, 0.34): 2.12 mₑ at 2° from [01−1], 10.1 at 11° from [111] and 55 at 19° from [1−10], with a harmonic mean of 5.10. Their density-of-states mass, that of one band with both spins which would hold as many carriers as all their valleys do, is 5.73 mₑ. At the edge's own wavevector, the next band of its spin lies 0.69 eV higher. Among the states within 0.1 eV of the edge, that vertical distance falls to about 0.57 eV. The other spin's edge lies about 0.66 eV higher.", "Holes, whose edge lies at the zone-boundary point k = (0, 0, 0.5): 2.83 mₑ along [01−1], 95 at 8° from [111] and 500 at 16° from the normal to the bc plane, with a harmonic mean of 8.19. Their density-of-states mass, that of one band with both spins which would hold as many carriers as all their valleys do, is 11.3 mₑ. At the edge's own wavevector, the next band of its spin lies 1.37 eV lower. Among the states within 0.1 eV of the edge, that vertical distance falls to about 1.10 eV. The other spin's edge lies about 0.59 eV lower.", "The gap of these bands, 1.78 eV, is well under HSE06's, 3.87, but HSE06 can overstate the gaps of such compounds, so either may be the nearer.", "The remaining notes are on the crystal's structure and ground state.", "The magnetic order is undecided, since the lowest states are too close to rank with confidence.", "The gap depends on the order: in r²SCAN+rVV10 and on the same k-points, another state, with opposed spins and no net moment, has a gap that is 0.12 eV wider."], "on_the_method": {"known_error": "We have no test on magnets or on crystals of molecules or on bands as narrow as its electrons' and holes', whose masses depend strongly on the functional, and whose real carriers often hop as small polarons."}}, "run_times": {"this_property": ["r²SCAN+rVV10 single point with band energies, 5 runs (27 atoms, 180 k-points, spin-polarised): from 25 s (bands at 2 k-points) to 49 s (bands at 320 k-points) on 16 vCPUs (AMD EPYC), summing to 3.1 min.", "BoltzTraP2, band interpolation and Boltzmann transport (27 atoms, 2 bands, 373 irreducible k-points): 4 s on 4 vCPUs (AMD EPYC).", "Together these used 50 vCPU-minutes."]}}